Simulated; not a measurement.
{"formula": "Rb2LiPuCl6", "space_group": "Fm-3m", "property": "refractive index and optical absorption", "method": {"name": "r²SCAN+rVV10 by independent particles, moved to HSE06's gap, without excitons, local fields, phonons or spin–orbit coupling", "program": "dft", "known_error": "We have no test on magnets, and in our tests on 54 other crystals with direct gaps over 1.2 eV, it missed the refractive index measured below the gap by 3% on average."}, "notes": ["Spin–orbit coupling, which is left out, splits a partly filled f shell, and may change the gap and this spectrum markedly.", "The onsets share the error of HSE06's gap. We have no test on such magnets, and in our tests on four magnetic dioxides of actinides HSE06 missed the measured gap by 0.3 eV on average.", "The remaining notes are on the crystal's structure and ground state.", "A partly filled 5f shell has several states in r²SCAN, and a calculation can end in one that is up to 0.1 eV per atom above the lowest, with another gap and another ranking of the magnetic orders.", "r²SCAN puts the filled 5f levels of plutonium too high and the empty ones too low, so the real gap may be much wider than r²SCAN's, as it was by 1.5 to 2 eV in our tests of three dioxides.", "With spin–orbit coupling a gap in r²SCAN+rVV10 is usually too narrow, so it needn't be nearer the real one than the gap without.", "r²SCAN+rVV10 can choose the wrong magnetic order, or give one to a crystal that really has none."], "caution": "Some of these results are doubtful; see the notes after them.", "values": {"refractive_index_at_long_wavelengths": 1.64, "electronic_permittivity": 2.69, "refractive_index_at_589_nm": 1.66, "abbe_number": 55, "onset_of_direct_absorption_at_1_per_μm_eV": 4.32, "onset_above_band_gap_eV": 0.61, "onset_of_direct_absorption_at_10_per_μm_eV": 6.28, "direct_absorption_at_589_nm_per_μm": 0, "efficiency_of_an_ideal_solar_cell_0.5_μm_thick_by_direct_absorption_percent": 0.0}, "structure": {"cell": {"a": 10.391}, "sites": [["Rb", "8c", 0.25, 0.25, 0.25], ["Li", "4a", 0, 0, 0], ["Pu", "4b", 0.5, 0.5, 0.5], ["Cl", "24e", 0.2416, 0, 0]], "relaxed_in": "r²SCAN+rVV10", "starting_structure": "a calculated one from the Alexandria database"}, "ground_state": {"method": "r²SCAN+rVV10", "program": "dft", "energy_above_hull_meV_per_atom": 38, "magnetic_order": "antiferromagnetic", "kind_of_order_is_decided_in_this_method": false}, "notes_on_the_results": {"notes": ["Every transition is moved up by 2.60 eV, which makes the least direct gap 3.74 eV, as in HSE06. The band gap in HSE06 is 3.71 eV, and without phonons nothing is absorbed between the two.", "The transition across r²SCAN+rVV10's least direct gap is forbidden or nearly so: its Kane energy 2|p|²/m is under 0.01 eV. No transition at that point up to 3.0 eV higher has a mean Kane energy of 1 eV.", "Direct absorption that is under 1 per μm, but can still matter in a thick piece, begins at the least direct gap of 3.74 eV.", "Some polarisation reaches 1 per μm at 4.31 eV, and each has done so by 5.64 eV. But they don't all reach it at once until 6.08 eV.", "Up to 11 eV, the mean ε₂, smoothed by 0.1 eV, has peaks of 1.4 at 6.4 eV, 3.6 at 9.2 eV and 2.8 at 10.0 eV.", "The shift exceeds the gap that it corrects, so the strength of the absorption near the edge is uncertain. Where that absorption is strong, the index is uncertain too, even at long wavelengths. In a magnet one shift for all transitions is crude, and those within an ion's own shell, which colour many such crystals, are missing. Its magnetic order, with its orbitals, has less symmetry than the given structure, and so adds to any difference between polarisations. Domains, or warmth, would average that part out. With Pu, spin–orbit coupling could lower the edge by anything from almost nothing to about 1.2 eV, and no value from this spectrum is corrected for that. If p, d or f levels of Pu form a band edge, spin–orbit coupling mixes them, which can brighten a weak or forbidden transition, though not one that parity forbids, and can shrink the spread between polarisations. r²SCAN+rVV10 misplaces the f levels of Pu, so the transitions from or to them are unreliable.", "The remaining notes are on the crystal's structure and ground state.", "The ground state's moments on plutonium are the spins alone, without the orbital moments that spin–orbit coupling brings. The real moments on plutonium, and their order, may be quite different, or they may vanish.", "The magnetic order is undecided, since the states that were compared may fill their orbitals differently.", "A distortion to a lower symmetry shifts atoms by up to 0.01 Å, which is averaged out in the structure that is given."]}, "run_times": {"this_property": ["HSE06 single point with band energies (20 atoms, 16 k-points, bands at 3 k-points, spin-polarised): 5.6 min on 16 vCPUs (Intel Xeon).", "HSE06 single point with band energies (20 atoms, 16 k-points, bands at 3 k-points, spin-polarised): 3.1 min on 32 vCPUs (Intel Xeon).", "PBEsol+U single point, 2 runs (20 atoms, 4 k-points, spin-polarised): 11 to 16 s each on 4 vCPUs (Intel Xeon).", "PBEsol+U search for the lowest filling of the orbitals (20 atoms, 4 k-points, spin-polarised, light settings): 90 s on 4 vCPUs (Intel Xeon).", "r²SCAN+rVV10 single point with independent-particle optics, 2 runs (20 atoms, 108 k-points, spin-polarised): 25 s (1 k-point for the optics, 55 empty bands) and 13 min (124 empty bands, k·p interpolation between the k-points) on 16 vCPUs.", "Together these used 6.9 vCPU-hours."]}}